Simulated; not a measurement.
{"step": "Ru(acac)3* + H* → Ru(acac)2* + Hacac*", "abbreviations": {"Hacac": "acetylacetone (enol), C5H8O2", "acac": "acetylacetonate, C5H7O2"}, "face": "RuAl(110)", "about": "Part of a network of reactions for the thermal atomic layer deposition of RuAl on itself. The slab was cut from the crystal at rev-vdW-DF2's lattice (a = 2.993 Å), and is 6.3 Å thick, with its lowest 50% of atoms held and Al and Ru outermost. In rev-vdW-DF2 its surface energy is 42% above that of the lowest face that was tried, (100), at chemical potentials midway between those of the film's equilibria with its two neighbouring solids. In rev-vdW-DF2's tests of this slab with Cl, CO and an adatom, a finer k-mesh than the energies' moved an energy of adsorption by up to 0.007 eV (0.4%), a wider cell (where the site was the same) by 0.01 eV (0.6%), and more held layers by 0.05 eV (2.7%), where the percentages are of those energies' mean size. The clean slab has no moment in rev-vdW-DF2, but r²SCAN+rVV10 has a magnetic state that is 1 meV an atom lower, which isn't used.", "method": "Plane-wave PAW DFT in our DFT code. rev-vdW-DF2 made the structures and vibrations, from starts that learned potentials proposed, and r²SCAN+rVV10, optB88-vdW and RPBE are single points on those structures. optB88-vdW is close kin to rev-vdW-DF2, so their agreement shows little, and RPBE has no dispersion, so it binds large fragments too weakly. A star marks what is adsorbed. Each fragment is alone in its cell on a clean face, where a film that grows is crowded and rough. Energies are electronic, with no zero-point energy unless they say so. The slab is Al56Ru56, with its lowest 56 atoms held, in a cell of 1.77 nm² by 27.5 Å, with a dipole correction. Its k-mesh is 2×2 shifted for structures and 3×3 shifted for energies, which are extrapolated from a Gaussian smearing of 0.2 eV. Each energy had a search for lower electronic states. rev-vdW-DF2's also tested for a magnet, and the other methods have spin only where it found one. Wavenumbers are with the slab held still, so by the reduced mass the stretch of a bond to one of its atoms is too low, by up to about half where that atom is much the lighter. Reactants and products are each at their lowest found, and apart, from runs that aren't among those timed here. For a metal complex that any cycle doses, a whole silane, H2, O2, O3 and N2O, that is only among the forms in which it lands from the gas. Atoms count as bonded within 1.22 times the sum of their covalent radii plus 0.1 Å, and hollows of different stacking aren't told apart.", "search": "The learned potential PET-MAD began 64 scans, and refined the lowest, which it also tried at 24 other places. Another learned potential climbed from 32 copies of the lowest tops. A second search began from a low pose of Ru(acac)3* that DFT had relaxed. DFT tried 3 of the lowest paths, and a lower one may exist. Moves between sites and conformers are taken to be faster than the step. One calculator jumped between all these structures, which is the likely cause of any warning on its trajectory's energy.", "known_errors": ["Against 15 barriers of small molecules on Ru, Rh, Ir and NiAl, derived from measurements (three are those of functionals that match molecular beams, one of them RPBE), the mean absolute error was 0.41 eV (46% of the mean size) in rev-vdW-DF2, 0.50 (55%) in r²SCAN+rVV10, 0.35 (39%) in optB88-vdW and 0.16 (18%) in RPBE. On average rev-vdW-DF2 put the 7 from the gas 0.56 eV (77%) too low, the 5 splittings on the surface 0.29 eV (31%) too low and the 3 recombinations 0.28 eV (22%) too high. In rev-vdW-DF2, 29 differences between them of over 0.2 eV (0.87 on average) were 58% off, and 86% had the right sign. So rev-vdW-DF2 missed our pass mark (0.2 eV and 25%, with differences under 50% off and 85% right in sign). RPBE met it. Trends between faces are barely tested. No measured case had a halogen, a precursor or a large ligand, or was on Mo or a silicide.", "In all 26 whole reactions that were checked against tabulated enthalpies (of metal halides, carbonyls and RuO₄), all four methods put the way from the gaseous precursor to the film too far uphill, by a mean 1.6 to 1.9 eV a molecule (47% to 57% of the mean size). Their spread doesn't show this error, and how it's shared among the steps is unknown.", "A random 162 steps were searched again on PET-MAD alone, about three times as hard and from another seed. In rev-vdW-DF2 its top was over 0.1 eV lower (about 14% of a typical barrier) in 24, and that much higher in 11. Only 10 of the lower ones were converged saddles that lead to the products, and those were at most 0.5 eV lower.", "As a test of the program alone, VASP made r²SCAN+rVV10 single points on the same structures for 1099 steps of smaller fragments without spin. Its barriers differed from our DFT code's by a mean 0.004 eV (0.6% of their mean size), and by at most 0.03."], "outcome": "On the lowest proposed path DFT couldn't converge this step's saddle, so the barrier is only an estimate, which may be too high or too low. The top is no stationary point: DFT relaxed it with its reacting coordinates held where PET-MAD's path was highest, and with springs on any other bond within the adsorbate that was about to part. ", "reaction_energy_eV": {"rev-vdW-DF2": -0.41, "r²SCAN+rVV10": -0.29, "optB88-vdW": -0.1, "RPBE": 0.32, "range": "0.73 eV, 261% of their mean size (0.31 eV without RPBE)", "signs": "differ, but only by RPBE's"}, "in_rev-vdW-DF2": {"apart": {"Ru(acac)3*": "Ru to 1 Al and 2 Ru; C to 1 Ru (×4); O to 1 Al (×3); O to 1 Ru", "H*": "H to 2 Ru", "Ru(acac)2*": "Ru to 2 Al and 2 Ru; C to 1 Ru (×5); O to 1 Ru (×2); O to 1 Al; O to 1 Al and 1 Ru", "Hacac*": "C to 1 Ru (×3); O to 2 Al and 1 Ru; O to 1 Al"}, "at_the_top": {"bonds_to_the_slab_Å": {"Ru1–Al(s)": [2.44], "Ru1–Ru(s)": [2.51, 2.71], "C6–Ru(s)": [2.27], "O7–Al(s)": [1.84], "O7–Ru(s)": [2.35], "C8–Ru(s)": [2.2], "C10–Ru(s)": [2.12], "O15–Al(s)": [2.02, 2.29], "O15–Ru(s)": [2.18], "O21–Al(s)": [1.99], "O21–Ru(s)": [2.25], "C22–Ru(s)": [2.36], "C24–Ru(s)": [2.1], "O29–Al(s)": [1.99], "O29–Ru(s)": [2.12], "H44–Ru(s)": [1.81], "H44–Al(s)": [1.95]}, "own_bonds_Å": {"C2–C6": 1.51, "C6–O7": 1.46, "C6–C8": 1.44, "C8–C10": 1.48, "C10–C11": 1.51, "C10–O15": 1.38, "C16–C20": 1.49, "C20–O21": 1.31, "C20–C22": 1.41, "C22–C24": 1.47, "C24–C25": 1.51, "Ru1–O29": 2.1, "C24–O29": 1.45, "C30–C34": 1.5, "Ru1–O35": 1.99, "C34–O35": 1.29, "C34–C36": 1.4, "C36–C38": 1.41, "C38–C39": 1.5, "Ru1–O43": 2.02, "C38–O43": 1.29}, "bader_charge_e": -3.39, "bader_charges_e": {"Ru1": 0.31, "C2": 0.03, "C6": 0.24, "O7": -1.16, "C8": -0.12, "C10": 0.44, "C11": 0.03, "O15": -1.25, "C16": 0.01, "C20": 0.63, "O21": -1.25, "C22": -0.12, "C24": 0.29, "C25": 0.02, "O29": -1.13, "C30": 0.01, "C34": 0.69, "O35": -1.07, "C36": -0.06, "C38": 0.73, "C39": 0.01, "O43": -1.08}, "work_function_eV": {"clean": 4.91, "with_it": 3.75}, "d_band_centre_of_the_bonded_atoms_when_clean_eV": -0.83, "largest_move_of_a_slab_atom_Å": 0.25, "wavenumbers_cm-1": "617i 31 54 59 66 74 87 88 100 105 119 123 127 144 152 159 160 171 175 187 192 204 220 223 225 233 244 247 255 258 268 270 296 302 319 338 379 390 391 394 412 417 448 457 466 483 491 514 529 532 562 591 619 643 647 665 743 751 773 784 827 848 890 911 925 928 939 977 983 987 990 994 1000 1001 1006 1012 1016 1026 1049 1089 1154 1167 1178 1201 1211 1222 1261 1327 1334 1337 1338 1342 1343 1345 1350 1376 1400 1401 1401 1406 1407 1410 1414 1417 1419 1424 1426 1428 1448 1473 1497 2891 2892 2895 2901 2904 2908 2944 2962 2969 2979 2982 2992 3003 3013 3022 3022 3033 3040 3044 3072 3104"}}, "notes": ["Whatever has over nine atoms other than H is in a wider cell than the rest. Each energy is taken against its own cell's clean slab."], "run_times": ["a search for a fragment's poses with the learned potential PET-MAD (155 atoms): 2,307 s on 16 vCPUs (Intel Xeon).", "a search for a step's saddles with the learned potential PET-MAD, 2 runs (156 atoms): 6,869 to 12,103 s each on 16 vCPUs (AMD EPYC, Intel Xeon).", "rev-vdW-DF2 search for a saddle and its ends in our DFT code, with the learned potential PET-MAD choosing the steps, 2 runs (156 atoms): 7,271 to 43,444 s each on 16 vCPUs (AMD EPYC, Intel Xeon).", "rev-vdW-DF2 relaxation of a slab in our DFT code (112 atoms): 59 s on 16 vCPUs (Intel Xeon).", "rev-vdW-DF2 single point on a slab in our DFT code, with a search for lower electronic states, 3 runs (112 to 156 atoms): 66 to 1,203 s each on 16 vCPUs (AMD EPYC, Intel Xeon).", "r²SCAN+rVV10 single point on a slab in our DFT code, with a search for lower electronic states, 2 runs (112 to 156 atoms): 235 to 302 s each on 16 vCPUs (AMD EPYC).", "optB88-vdW single point on a slab in our DFT code, with a search for lower electronic states, 2 runs (112 to 156 atoms): 145 to 171 s each on 16 vCPUs (Intel Xeon).", "RPBE single point on a slab in our DFT code, with a search for lower electronic states, 2 runs (112 to 156 atoms): 84 to 98 s each on 16 vCPUs (AMD EPYC, Intel Xeon).", "searches for saddles and their ends with a learned potential, and not DFT (156 atoms): 31 s on one shared H100.", "rev-vdW-DF2 relaxation of a held top in our DFT code, with the learned potential PET-MAD choosing the steps (156 atoms): 552 s on 16 vCPUs (Intel Xeon).", "rev-vdW-DF2 force constants of an adsorbate by finite differences in our DFT code, 8 runs (156 atoms): 911 to 2,938 s each on 16 vCPUs (AMD EPYC, Intel Xeon)."]}